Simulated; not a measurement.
{"formula": "Y4NiSn8", "space_group": "Pmm2", "property": "plasma frequency and Fermi velocity", "method": {"name": "r²SCAN", "program": "The DFT code and BoltzTraP2 26.3.1", "known_error": "In our tests on 28 metals, its plasma frequencies missed the measured ones by 13% in the median and were mostly too high, most of all in the magnets Fe and FeSn, at 1.7 and 2.6 times the measured."}, "notes": ["BoltzTraP2 interpolated the bands from 795 irreducible k-points. The sums over the Fermi surface are at 300 K, without spin–orbit coupling. The plasma frequency is Drude's, unscreened. All electrons are taken to have one mean free path λ, which isn't calculated. Correlations that make electrons heavier are left out."], "values": {"plasma_frequency_eV": 3.72, "rms_fermi_velocity_1e5_m_per_s": 6.81, "resistivity_times_mean_free_path_1e-16_ohm_m2": 25.5, "lowest_plasma_frequency_eV": 1.99, "highest_plasma_frequency_eV": 4.65, "resistivity_times_mean_free_path_along_best_axis_1e-16_ohm_m2": 16.6, "resistivity_times_mean_free_path_along_worst_axis_1e-16_ohm_m2": 76.5}, "structure": {"cell": {"a": 4.385, "b": 4.36, "c": 17.009}, "sites": [["Y", "1a", 0, 0, 0], ["Y", "1b", 0, 0.5, 0.2017], ["Y", "1c", 0.5, 0, 0.494], ["Y", "1d", 0.5, 0.5, 0.7048], ["Ni", "1a", 0, 0, 0.7876], ["Sn", "1a", 0, 0, 0.3492], ["Sn", "1a", 0, 0, 0.6435], ["Sn", "1b", 0, 0.5, 0.53], ["Sn", "1b", 0, 0.5, 0.8616], ["Sn", "1c", 0.5, 0, 0.1634], ["Sn", "1c", 0.5, 0, 0.8609], ["Sn", "1d", 0.5, 0.5, 0.0461], ["Sn", "1d", 0.5, 0.5, 0.3458]], "relaxed_in": "r²SCAN", "starting_structure": "a calculated one from the Materials Project"}, "ground_state": {"method": "r²SCAN", "program": "dft", "energy_above_hull_meV_per_atom": 10, "magnetic_order": "none"}, "notes_on_the_results": {"notes": ["The plasma frequency is 4.65 eV along b, 4.00 along a and 1.99 along c, with a root mean square of 3.72. On their own k-mesh, these sums have 0.29 states per eV and atom at the Fermi level.", "The resistivity times λ is 16.6 × 10⁻¹⁶ Ω m² along b, 22.6 along a and 76.5 along c, with a harmonic mean of 25.5."]}, "run_times": {"this_property": ["r²SCAN single point with band energies, 7 runs (13 atoms, 160 k-points): from 11 s (bands at 56 k-points) to 80 s (bands at 795 k-points) on 16 vCPUs (AMD EPYC), summing to 5.4 min.", "BoltzTraP2, band interpolation and Boltzmann transport, 4 runs (13 atoms, 6 bands): from 3 s (56 irreducible k-points) to 7 s (795 irreducible k-points) on 4 vCPUs (AMD EPYC), summing to 18 s.", "Together these used 88 vCPU-minutes."]}}